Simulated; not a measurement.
{"formula": "Ce4MoO10", "space_group": "R-3m", "property": "band gap", "method": {"name": "HSE06, without phonons or spin–orbit coupling", "program": "dft", "known_error": "In our one test on a magnet of a 4d or 5d metal HSE06's gap was about 2 eV wider than the measured one, and in 44 magnetic insulators of 3d metals it missed by 0.7 eV on average."}, "notes": ["An atomic sphere holds only a third to three quarters of a 4d or 5d ion's spin.", "Coordinates of k are in the reciprocal axes of the conventional cell.", "The remaining notes are on the crystal's structure and ground state.", "The gap in r²SCAN+U may be too narrow, but a U on Mo or W can also open a gap in a crystal that is really a metal.", "r²SCAN+U can choose the wrong magnetic order, or give one to a crystal that really has none."], "caution": "Some of these results are doubtful; see the notes after them.", "structure": {"cell": {"a": 3.775, "c": 46.394}, "sites": [["Ce", "6c", 0, 0, 0.2013], ["Ce", "6c", 0, 0, 0.3961], ["Mo", "3a", 0, 0, 0], ["O", "6c", 0, 0, 0.0449], ["O", "6c", 0, 0, 0.1495], ["O", "6c", 0, 0, 0.2532], ["O", "6c", 0, 0, 0.3455], ["O", "6c", 0, 0, 0.448]], "relaxed_in": "r²SCAN+U (U = 1 eV on Ce and 2.7 eV on Mo)", "starting_structure": "a calculated one from the Alexandria database"}, "values": {"band_gap_eV": 1.56, "gap_type": "direct", "valence_top_at": "zone-boundary point k = (0.5, 0, 0.5)", "conduction_bottom_at": "zone-boundary point k = (0.5, 0, 0.5)", "least_direct_gap_eV": 1.56, "sizes_of_the_largest_moments_within_atomic_spheres_μB": {"Mo": 1.21}}, "ground_state": {"method": "r²SCAN+U", "program": "dft", "energy_above_hull_meV_per_atom": 47, "band_gap_eV": 1.04, "magnetic_order": "ferromagnetic", "kind_of_order_is_decided_in_this_method": false}, "notes_on_the_results": {"notes": ["Both edges belong to the majority spin.", "HSE06 can hold up moments and open a false gap in a compound of a 4d or 5d metal that is really a metal, as many ruthenates and molybdates are.", "The remaining notes are on the crystal's structure and ground state.", "The magnetic order is undecided, since the lowest states are too close to rank with confidence.", "A U works against bonds between atoms of Mo or W, and favours moments in their place. In this crystal, atoms of Mo or W have moments, and their polyhedra share edges or faces. Not all such neighbours really bond. But if these do, their moments, their couplings and the gap may be false, and a form with shorter bonds may be more stable. An oxide may also seem much more stable than it is: of 36 with such moments, the U lowered the energy above the hull in 28, and by over 100 meV per atom in 11."]}, "run_times": {"this_property": ["HSE06 single point with band energies (15 atoms, 49 k-points, bands at 3 k-points, spin-polarised): 77 s on 16 vCPUs (AMD EPYC)."]}}